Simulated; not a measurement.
{"formula": "La3AuC", "space_group": "C2/m", "property": "magnetic ground state among collinear orders", "method": {"name": "r²SCAN", "program": "dft", "known_error": "On metals with no moment on V to Ni or in an f shell in our tests, it told rightly whether a magnet has a net moment or is an antiferromagnet in 4 of 7, gave moments to 7 of 18 that have no magnetic order, and made weak magnets' moments several times too large. Its competing phases and elements may have used any of our builds. Put on one zero, their energies agreed within 0.13 meV per atom in nine of ten, but about one magnetic run in fifty ended in another state."}, "notes": ["The moments are spins alone, and a site's is that within a sphere whose radius is about 0.4 of its atom's shortest bond.", "A label such as La1 counts that element's sites, in the structure's order."], "caution": "Some of these results are doubtful; see the notes after them.", "structure": {"cell": {"a": 13.789, "b": 3.876, "c": 10.598, "beta": 106.08}, "sites": [["La", "4i", 0.1271, 0, 0.1991], ["La", "4i", 0.1587, 0, 0.5993], ["La", "4i", 0.3563, 0, 0.1031], ["Au", "4i", 0.4624, 0, 0.6211], ["C", "4i", 0.2539, 0, 0.8483]], "relaxed_in": "r²SCAN", "starting_structure": "a calculated one from the Alexandria database"}, "values": {"magnetic_order": "antiferromagnetic", "kind_of_order_is_decided_in_this_method": true, "net_moment_μB_per_formula_unit": 0.0, "site_moments_μB": {"La1": [0.01, -0.01], "La2": [0.01, -0.01], "La3": [0.01, -0.01], "C": [0.01, -0.01]}, "list_of_orders": [{"order": "the ground state's order (spins opposed in half of the La1–La2 pairs at 3.68 Å, none at 4.14 Å and none of the La2–La2 pairs at 4.30 Å)", "energy_meV_per_magnetic_atom": -5.8}, {"order": "spins opposed in none of the La1–La2 pairs at 3.68 Å, all at 4.14 Å and none of the La2–La2 pairs at 4.30 Å", "energy_meV_per_magnetic_atom": -5.3}, {"order": "spins opposed in half of the La1–La2 pairs at 3.68 Å, none at 4.14 Å and all of the La2–La2 pairs at 4.30 Å", "energy_meV_per_magnetic_atom": -3.4}, {"order": "parallel spins", "energy_meV_per_magnetic_atom": 0}]}, "ground_state": {"method": "r²SCAN", "program": "dft", "energy_above_hull_meV_per_atom": 45}, "notes_on_the_results": {"notes": ["By their coarse meshes of k-points, the list's energies can be several meV off.", "Spins are opposed in half of the La1–La2 pairs at 3.68 Å and in all of the La1–La1 pairs at 3.88 Å. Each spin is spread over several atoms or lies between them. The spin density's absolute value adds up to 0.78 μB per formula unit, and the moments within atomic spheres, without their signs, to 0.04. The state that counts as parallel spins has a net moment of 0.44 μB per formula unit, though part of that state's own spin density is opposed, so that its absolute value adds up to 0.82. DFT often gives a metal weak moments that the real one lacks, so this one's may not be real.", "This is the lowest state found from 15 collinear starts. The list's distances and energies, per magnetic atom, are from rougher runs with fewer k-points, on the structure relaxed from parallel spins. With the full k-points, and relaxed only where that promised a gain, this state lies 5.3 meV per magnetic atom below parallel spins. Relaxing this order promised next to no gain, so its structure is the one to which the parallel start relaxed. Most of the moment lies outside the spheres of the atoms that count as magnetic, so these energies aren't couplings between those atoms' spins. The list leaves out the starts that lost their opposed spins, or that were compared only on other k-points, and some higher states. The atoms that count as magnetic here are 2/3 of the La.", "Its bands and formation energy have no values with spin–orbit coupling, since the run with it ended with other moments than the run without, which may or may not be the coupling's doing."]}}